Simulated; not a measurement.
{"formula": "GdSiBO5", "space_group": "P3_1", "property": "magnetic ordering temperature, exchange couplings and magnons", "method": {"name": "r²SCAN fit to collinear orders' energies, with a classical Monte Carlo", "program": "The DFT code and UppASD 6.0.2", "known_error": "Our tests had too few crystals with such spins to give its error."}, "notes": ["These values belong to the calculated collinear order, which may well not be the real one, and another order would have others.", "The couplings are from the energies of collinear orders, with the relaxed crystal held. 14 runs were made, in cells of up to 48 atoms. The k-meshes have 16 to 64 points.", "The magnons are from linear spin-wave theory without anisotropy.", "The Curie–Weiss temperature is much rougher than an ordering temperature, and can have the wrong sign where couplings compete.", "A coupling's neighbours are the number of such pairs that an atom of its first site has, on average.", "With the same couplings, quantum spins S would have mean-field and Curie–Weiss temperatures (S + 1)/S times as large as these classical ones.", "The model leaves out the spins' dipolar energy, which matters where they order at a few kelvin.", "The remaining notes are on the crystal's structure and ground state.", "The gap in r²SCAN is typically 20 to 30% too narrow, by our tests.", "r²SCAN can choose the wrong magnetic order, or give one to a crystal that really has none."], "caution": "The crystal's structure or ground state is in some doubt; see the notes after the results.", "structure": {"cell": {"a": 6.729, "c": 6.564}, "sites": [["Gd", "3a", 0.0008, 0.4196, 0], ["Si", "3a", 0.0014, 0.4234, 0.4976], ["B", "3a", 0.1177, 0.1003, 0.3653], ["O", "3a", 0.0725, 0.015, 0.5708], ["O", "3a", 0.141, 0.3348, 0.3488], ["O", "3a", 0.1493, 0.6102, 0.668], ["O", "3a", 0.3561, 0.1588, 0.3082], ["O", "3a", 0.5214, 0.3842, 0.6645]], "relaxed_in": "r²SCAN", "starting_structure": "a calculated one from the Open Quantum Materials Database"}, "values": {"curie_temperature_K": 0.56, "mean_field_temperature_K": 0.85, "curie_weiss_temperature_K": 0.85, "model_keeps_the_order": true, "magnon_bandwidth_meV": 0.12, "spin_wave_stiffness_meV_Å2": 0.18, "exchange_stiffness_pJ_per_m": 0.01, "mean_spins_with_what_they_induce_μB": {"Gd": 7.0}, "chief_couplings": [{"pair": "Gd–Gd", "distance_Å": 4.12, "neighbours": 2, "J_meV": 0.06}, {"pair": "Gd–Gd", "distance_Å": 4.12, "neighbours": 2, "J_meV": 0.05}, {"pair": "Gd–Gd", "distance_Å": 5.6, "neighbours": 2, "J_meV": 0.0}, {"pair": "Gd–Gd", "distance_Å": 6.56, "neighbours": 2, "J_meV": 0.0}]}, "ground_state": {"method": "r²SCAN", "program": "dft", "energy_above_hull_meV_per_atom": 1, "magnetic_order": "ferromagnetic", "kind_of_order_is_decided_in_this_method": false}, "notes_on_the_results": {"notes": ["They are fitted to E = −Σ J e·e over pairs of unit vectors, so a positive J favours parallel spins. There are 7 couplings, out to 6.6 Å, which take in those of longer bonds. Of the couplings, 3 are too small to tell from none, and taken as none. The fit misses the energies by 0.00 meV per spin, where those energies span 0.21 meV per spin.", "All of one atom's couplings add up to: Gd +0.22 meV.", "In the model this order is stable against every small turn, so no spiral, canting or other order lies lower.", "The remaining notes are on the crystal's structure and ground state.", "Learned potentials relaxed some other structures of this formula and put them higher, and DFT didn't calculate them, so one may still be lower.", "The magnetic order is undecided, since the lowest states are too close to rank with confidence."]}, "run_times": {"this_property": ["r²SCAN single point, 14 runs (spin-polarised): from 11 s (48 atoms, 18 k-points) to 51 s (48 atoms, 32 k-points) on 16 vCPUs, summing to 6.1 min.", "UppASD, classical Heisenberg Monte Carlo temperature scan with the model's ground state and spin waves (3 spins and 12 couplings per cell, supercells of some thousands of spins): 17 s on 16 vCPUs (AMD EPYC).", "Together these used 1.7 vCPU-hours."]}}